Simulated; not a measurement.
{"series": "recombinative desorption, as the site changes (reaction: Cl* + H* → HCl(g); crystal: Si; face: (001)-2×1; cover of the other sites: none; strain: strained by −1.5% in its plane)", "what_changes": "the site", "about": "These values are gathered from the members' own records, and the series may have further members that aren't given here. A pair of members is compared in the methods that have both. The methods disagree on it if two put it in opposite orders, each by more than any stated margin, and it's otherwise too close to tell if one is within that margin. Signs are counted likewise. A percentage is null where the mean size is within the margin. Agreement between methods doesn't show that they're right.", "quantities": [{"quantity": "the reaction energy, in eV", "methods_and_checks": ["Plane-wave PAW DFT on slabs in the DFT code, with no zero-point terms. A learned potential proposed the structures, r²SCAN+rVV10 converged them, and any other method is a single point on those. This sort of step missed our check against measurements. Against 6 measured barriers to the desorption of H₂ from Si, Ge and diamond, and of HCl and HBr from Ge, with zero-point terms added and the lowest of our mechanisms for each, r²SCAN+rVV10 was off by 0.33 eV on average (15% of their mean size), and too high in 4. On the same structures the error was 0.34 eV (15%) in HSE06-D3(BJ), 0.43 eV (19%) in rev-vdW-DF2, 0.49 eV (21%) in RPBE. Of 8 differences over 0.3 eV between those cases, r²SCAN+rVV10 had the right sign in 8, and was off by 0.63 eV (39%) on average. Most of the references rest on desorption peaks with an assumed prefactor, and are uncertain by about 15%. The largest misses, on diamond, are each for one mechanism. RPBE has no dispersion term, so can put a state that dispersion binds, as it does a large adsorbed molecule, far too high. The methods' agreement is therefore also counted without it."], "members": [{"member": "at neighbouring atoms of two dimers in one row (Si–Cl and Si–H)", "note": "Its own record lists a doubt.", "r²SCAN+rVV10": 2.72, "HSE06-D3(BJ)": 2.6, "rev-vdW-DF2": 2.27, "RPBE": 1.94}, {"member": "at the two atoms of one dimer (Si–Cl and Si–H)", "r²SCAN+rVV10": 2.89, "HSE06-D3(BJ)": 2.82, "rev-vdW-DF2": 2.62, "RPBE": 2.27}], "agreement": {"margin": 0.03, "all methods but RPBE": {"on_each_member's_sign": {"agree": 2, "disagree": 0}, "on_each_pair's_order": {"agree": 1, "disagree": 0}}, "all methods": {"on_each_member's_sign": {"agree": 2, "disagree": 0}, "on_each_pair's_order": {"agree": 1, "disagree": 0}}, "HSE06-D3(BJ) against r²SCAN+rVV10": {"on_each_member's_sign": {"agree": 2, "disagree": 0}, "on_each_pair's_order": {"agree": 1, "disagree": 0}, "mean_difference": -0.095, "mean_absolute_difference_as_percent_of_the_mean_size": 3.4, "mean_absolute_difference_in_changes_between_members_as_percent_of_their_mean_size": 29.4}, "rev-vdW-DF2 against r²SCAN+rVV10": {"on_each_member's_sign": {"agree": 2, "disagree": 0}, "on_each_pair's_order": {"agree": 1, "disagree": 0}, "mean_difference": -0.36, "mean_absolute_difference_as_percent_of_the_mean_size": 12.8, "mean_absolute_difference_in_changes_between_members_as_percent_of_their_mean_size": 105.9}, "RPBE against r²SCAN+rVV10": {"on_each_member's_sign": {"agree": 2, "disagree": 0}, "on_each_pair's_order": {"agree": 1, "disagree": 0}, "mean_difference": -0.7, "mean_absolute_difference_as_percent_of_the_mean_size": 25.0, "mean_absolute_difference_in_changes_between_members_as_percent_of_their_mean_size": 94.1}}}]}